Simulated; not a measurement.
{"formula": "BaSe", "space_group": "Fm-3m", "property": "formation and cohesive energy", "units": {"formation energy": "eV per atom", "cohesive energy": "eV per atom"}, "notes": ["The measured volume is a single paper's, mostly at room temperature, and other papers' can differ from it by 1 or 2%.", "These energies are for 0 K, without zero-point motion, and without spin–orbit coupling unless their method names it.", "The starting structure is a measured one from the Crystallography Open Database, with 2 atoms in the primitive cell.", "A method without structure_from relaxed the crystal itself. Its time sums all of its runs on this crystal, with any search of magnetic orders. A method with structure_from starts from that ground state, whose runs its time leaves out, and so does one with relaxed_again_from, which then relaxes the crystal by its own method. Runs on elements and free atoms, which many crystals share, are mostly left out too. Machines differ, so like runs' times can differ severalfold. K-points are counted before symmetry."], "calculated": {"the local density approximation": [{"method": "LDA", "program": "our DFT code", "notes": ["Its PAW files were made for PBE, and in tests two programs' LDA formation energies typically differed by 0.01 eV per atom, and by 0.02 in oxides."], "values": {"formation energy": -2.096}, "volume_above_measured_percent": -5.3, "vCPU_hours": 0.0078, "longest_run": "Our DFT code, LDA relaxation (2 atoms, 5×5×5 k-mesh, 4 steps): 2 s on 4 vCPUs (Intel Xeon)"}], "GGAs": [{"method": "AM05", "program": "VASP 6.6.1", "values": {"formation energy": -2.047}, "volume_above_measured_percent": -0.7}, {"method": "BLYP", "program": "our DFT code", "values": {"formation energy": -2.184}, "volume_above_measured_percent": 8.2, "vCPU_hours": 0.0089, "longest_run": "Our DFT code, BLYP relaxation (2 atoms, 5×5×5 k-mesh, 5 steps): 2 s on 4 vCPUs (Intel Xeon)"}, {"method": "PBE", "program": "VASP 6.6.1", "values": {"formation energy": -2.082}, "volume_above_measured_percent": 2.7}, {"method": "PBE", "program": "our DFT code", "values": {"formation energy": -2.083}, "volume_above_measured_percent": 2.6, "vCPU_hours": 0.027, "longest_run": "Our DFT code, PBE relaxation (2 atoms, 8×8×8 k-mesh, 3 steps): 6 s on 4 vCPUs (Intel Xeon)"}, {"method": "PBEsol", "program": "our DFT code", "values": {"formation energy": -2.072}, "volume_above_measured_percent": -2.3, "vCPU_hours": 0.0089, "longest_run": "Our DFT code, PBEsol relaxation (2 atoms, 5×5×5 k-mesh, 5 steps): 2 s on 4 vCPUs (Intel Xeon)"}, {"method": "PBEsol", "program": "VASP 6.6.1", "values": {"formation energy": -2.071}, "volume_above_measured_percent": -2.2}, {"method": "revPBE", "program": "our DFT code", "values": {"formation energy": -2.042}, "volume_above_measured_percent": 5.7, "vCPU_hours": 0.013, "longest_run": "Our DFT code, revPBE relaxation (2 atoms, 5×5×5 k-mesh, 5 steps): 3 s on 4 vCPUs (Intel Xeon)"}, {"method": "RPBE", "program": "our DFT code", "values": {"formation energy": -2.03}, "volume_above_measured_percent": 6.9, "vCPU_hours": 0.0089, "longest_run": "Our DFT code, RPBE relaxation (2 atoms, 5×5×5 k-mesh, 5 steps): 2 s on 4 vCPUs (Intel Xeon)"}], "GGAs with dispersion forces": [{"method": "BEEF-vdW", "program": "VASP 6.6.1", "values": {"formation energy": -2.15}, "volume_above_measured_percent": 4.7}, {"method": "optB86b-vdW", "program": "VASP 6.6.1", "values": {"formation energy": -2.143}, "volume_above_measured_percent": -0.4}, {"method": "optB88-vdW", "program": "VASP 6.6.1", "values": {"formation energy": -2.196}, "volume_above_measured_percent": 0.9}, {"method": "PBE+D3", "program": "our DFT code", "values": {"formation energy": -2.107}, "volume_above_measured_percent": -1.0, "vCPU_hours": 0.033, "longest_run": "Our DFT code, PBE+D3 relaxation (2 atoms, 5×5×5 k-mesh, 5 steps): 17 s on 4 vCPUs (Intel Xeon)"}, {"method": "rev-vdW-DF2", "program": "VASP 6.6.1", "values": {"formation energy": -2.131}, "volume_above_measured_percent": 0.0}, {"method": "revPBE+D3", "program": "our DFT code", "values": {"formation energy": -2.097}, "volume_above_measured_percent": -1.2, "vCPU_hours": 0.011, "longest_run": "Our DFT code, revPBE+D3 relaxation (2 atoms, 8×8×8 k-mesh, 3 steps): 3 s on 4 vCPUs (Intel Xeon)"}, {"method": "rVV10", "program": "VASP 6.6.1", "values": {"formation energy": -2.112}, "volume_above_measured_percent": 2.7}, {"method": "vdW-DF-cx", "program": "VASP 6.6.1", "values": {"formation energy": -2.124}, "volume_above_measured_percent": -1.6}, {"method": "vdW-DF2", "program": "VASP 6.6.1", "values": {"formation energy": -2.221}, "volume_above_measured_percent": 8.8}, {"method": "vdW-DF3-opt2", "program": "VASP 6.6.1", "values": {"formation energy": -2.127}, "volume_above_measured_percent": -0.7}], "meta-GGAs": [{"method": "LAK", "program": "VASP 6.6.1", "values": {"formation energy": -2.325}, "volume_above_measured_percent": 5.3}, {"method": "MS2", "program": "VASP 6.6.1", "values": {"formation energy": -2.218}, "volume_above_measured_percent": 1.1}, {"method": "revTPSS", "program": "VASP 6.6.1", "notes": ["In our tests this functional took one or more elements, which it isn't run on, to energies that seem too low by over 0.1 eV per atom. A compound could do the same."], "values": {"formation energy": -2.189}, "volume_above_measured_percent": 1.5}, {"method": "r²SCAN", "program": "our DFT code", "values": {"formation energy": -2.389, "cohesive energy": 4.67}, "volume_above_measured_percent": 2.2, "vCPU_hours": 0.019, "longest_run": "Our DFT code, r²SCAN relaxation (2 atoms, 5×5×5 k-mesh, 4 steps): 4 s on 4 vCPUs (Intel Xeon)"}, {"method": "r²SCAN", "program": "VASP 6.6.1", "values": {"formation energy": -2.388, "cohesive energy": 4.67}, "volume_above_measured_percent": 2.2}, {"method": "r²SCAN", "program": "ABINIT 10.8.3", "values": {"formation energy": -2.357}, "volume_above_measured_percent": 3.1}, {"method": "r²SCAN+D3", "program": "our DFT code", "values": {"formation energy": -2.409}, "volume_above_measured_percent": 0.5, "vCPU_hours": 0.014, "longest_run": "Our DFT code, r²SCAN+D3 relaxation (2 atoms, 8×8×8 k-mesh, 3 steps): 4 s on 4 vCPUs (Intel Xeon)"}, {"method": "r²SCAN+D4", "program": "our DFT code", "values": {"formation energy": -2.386}, "volume_above_measured_percent": 1.2, "vCPU_hours": 0.013, "longest_run": "Our DFT code, r²SCAN+D4 relaxation (2 atoms, 8×8×8 k-mesh, 3 steps): 4 s on 4 vCPUs (Intel Xeon)"}, {"method": "r²SCAN+rVV10", "program": "our DFT code", "values": {"formation energy": -2.395, "cohesive energy": 4.86}, "volume_above_measured_percent": 0.4, "vCPU_hours": 0.06, "longest_run": "Our DFT code, r²SCAN+rVV10 relaxation (2 atoms, 5×5×5 k-mesh, 4 steps): 26 s on 4 vCPUs (Intel Xeon)"}, {"method": "r²SCAN-L", "program": "VASP 6.6.1", "notes": ["In our tests this functional took one or more elements, which it isn't run on, to energies that seem too low by over 0.1 eV per atom. A compound could do the same."], "values": {"formation energy": -2.298}, "volume_above_measured_percent": 1.0}, {"method": "SCAN", "program": "VASP 6.6.1", "values": {"formation energy": -2.351}, "volume_above_measured_percent": 1.7}], "hybrid functionals": [{"method": "B3LYP", "program": "our DFT code", "values": {"formation energy": -2.396}, "volume_above_measured_percent": 6.2, "vCPU_hours": 0.15, "longest_run": "Our DFT code, B3LYP relaxation (2 atoms, 4×4×4 k-mesh, 4 steps): 18 s on 16 vCPUs (Intel Xeon)"}, {"method": "HSE06", "program": "our DFT code", "values": {"formation energy": -2.295}, "volume_above_measured_percent": 1.6, "vCPU_hours": 0.091, "longest_run": "Our DFT code, HSE06 relaxation (2 atoms, 4×4×4 k-mesh, 3 steps): 8 s on 16 vCPUs (Intel Xeon)"}, {"method": "HSE06", "program": "VASP 6.6.1", "values": {"formation energy": -2.294}, "volume_above_measured_percent": 1.6}, {"method": "HSE06+D3", "program": "our DFT code", "values": {"formation energy": -2.387}, "volume_above_measured_percent": -3.4, "vCPU_hours": 0.14, "longest_run": "Our DFT code, r²SCAN+rVV10 relaxation (2 atoms, 5×5×5 k-mesh, 4 steps): 26 s on 4 vCPUs (Intel Xeon)"}, {"method": "HSEsol", "program": "our DFT code", "values": {"formation energy": -2.312}, "volume_above_measured_percent": -1.6, "vCPU_hours": 0.092, "longest_run": "Our DFT code, HSEsol relaxation (2 atoms, 4×4×4 k-mesh, 4 steps): 11 s on 16 vCPUs (Intel Xeon)"}, {"method": "PBE0", "program": "our DFT code", "values": {"formation energy": -2.327}, "volume_above_measured_percent": 1.6, "vCPU_hours": 0.37, "longest_run": "Our DFT code, PBE0 relaxation (2 atoms, 4×4×4 k-mesh, 4 steps): 55 s on 16 vCPUs (Intel Xeon)"}, {"method": "r²SCAN0", "program": "our DFT code", "values": {"formation energy": -2.518}, "volume_above_measured_percent": 1.7, "vCPU_hours": 0.28, "longest_run": "Our DFT code, r²SCAN0 relaxation (2 atoms, 4×4×4 k-mesh, 4 steps): 50 s on 16 vCPUs (Intel Xeon)"}, {"method": "r²SCANh", "program": "our DFT code", "values": {"formation energy": -2.444}, "volume_above_measured_percent": 2.0, "vCPU_hours": 0.2, "longest_run": "Our DFT code, r²SCANh relaxation (2 atoms, 4×4×4 k-mesh, 3 steps): 25 s on 16 vCPUs (Intel Xeon)"}]}, "without_a_value": [{"methods": ["OFR2 in VASP"], "why": "Our set-up doesn't run it."}]}